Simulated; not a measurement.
{"formula": "Ag2VO2(AsO4)", "space_group": "P-1", "property": "effective masses", "method": {"name": "r²SCAN without spin–orbit coupling or phonons, as the bare bands' conductivity masses, averaged over each edge's carriers at 300 K", "program": "The DFT code and BoltzTraP2 26.3.1"}, "notes": ["A carrier's mass is the harmonic mean over directions.", "The distance to the next band is the least at one k-point, among the states within 0.1 eV of the edge.", "Coordinates of k are in the reciprocal axes of the conventional cell.", "The remaining notes are on the crystal's structure and ground state.", "A crystal with this formula and space group has been made, but this one began from another, predicted structure, and needn't have the same arrangement of atoms.", "r²SCAN puts Cu's and Ag's filled d levels too high, so such a compound's gap is typically 0.8 to 1.5 eV too narrow, and can close."], "caution": "Some of these results are doubtful; see the notes after them.", "structure": {"cell": {"a": 6.376, "b": 6.423, "c": 7.098, "alpha": 64.15, "beta": 87.3, "gamma": 89.47}, "sites": [["Ag", "2i", 0.0954, 0.3133, 0.3485], ["Ag", "2i", 0.1151, 0.89, 0.2106], ["V", "2i", 0.42, 0.8804, 0.7296], ["As", "2i", 0.3503, 0.3461, 0.8094], ["O", "2i", 0.119, 0.3963, 0.6927], ["O", "2i", 0.2314, 0.7896, 0.9083], ["O", "2i", 0.2952, 0.0022, 0.5001], ["O", "2i", 0.3115, 0.2258, 0.0741], ["O", "2i", 0.4947, 0.5925, 0.7201], ["O", "2i", 0.4966, 0.1653, 0.7421]], "relaxed_in": "r²SCAN", "starting_structure": "a calculated one from the Alexandria database"}, "values": {"electron_mass_mₑ": 2.8, "electron_masses_by_direction_mₑ": {"at 7° from b": 1.2, "at 16° from the normal to the ab plane": 7.1, "at 15° from a": 19}, "electron_density_of_states_mass_mₑ": 6.9, "effective_density_of_conduction_states_at_300_K_per_cm3": 4.5e+20, "conduction_bottom_at": "near k = (−0.1, 0.42, 0.19)", "distance_to_the_next_conduction_band_eV": 0.18, "hole_mass_mₑ": 5.2, "hole_masses_by_direction_mₑ": {"at 17° from [01−1]": 3.6, "at 16° from [101]": 4.3, "at 7° from [1−1−1]": 14}, "hole_density_of_states_mass_mₑ": 8.3, "effective_density_of_valence_states_at_300_K_per_cm3": 6e+20, "valence_top_at": "near k = (0.35, 0.28, −0.18)", "distance_to_the_next_valence_band_eV": 0.03}, "ground_state": {"method": "r²SCAN", "program": "dft", "energy_above_hull_meV_per_atom": 1, "magnetic_order": "none"}, "notes_on_the_results": {"notes": ["The gap of these bands, 1.70 eV, is well under HSE06's with spin–orbit coupling, 2.88, so their edges may be other states than the real ones, or have other shapes."], "on_the_method": {"known_error": "We have no test on bands as narrow as its holes', whose masses depend strongly on the functional, and whose real carriers often hop as small polarons."}}, "run_times": {"this_property": ["r²SCAN single point with band energies, 5 runs (20 atoms, 36 k-points): from 12 s (bands at 122 k-points) to 34 s (bands at 320 k-points) on 16 vCPUs (AMD EPYC), summing to 1.9 min.", "r²SCAN single point with band energies (20 atoms, 36 k-points, bands at 2 k-points): 12 s on 4 vCPUs (AMD EPYC).", "BoltzTraP2, band interpolation and Boltzmann transport (20 atoms, 7 bands, 641 irreducible k-points): 10 s on 4 vCPUs (AMD EPYC).", "Together these used 31 vCPU-minutes."]}}